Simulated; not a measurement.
{"formula": "Sr8Ag2Au", "space_group": "C2/m", "property": "relaxed structure and formation energy", "method": {"name": "r²SCAN", "program": "dft", "known_error": "On alloys and other crystals with few anions or none in our tests, it missed measured formation enthalpies by 0.05 eV per atom and volumes by 1.5% on average. Its competing phases and elements may have used any of our builds. Put on one zero, their energies agreed within 0.13 meV per atom in nine of ten, but about one magnetic run in fifty ended in another state."}, "notes": ["A learned potential took the relaxation's first steps, and DFT finished it. No distortion of lower symmetry was looked for, except any that an order of spins or orbitals brings, so the crystal may be unstable against one.", "The values with spin–orbit coupling rest on a further run, with no atom moved. All the others leave it out.", "The hull is built from a list of measured and predicted phases of these elements, in the same method. Most of those were relaxed by a learned potential and then loosely by DFT, which in a few left the potential's cell as it was.", "In our tests the cohesive energies of 22 transition metals missed by 0.4 eV per atom on average, and a compound carries its elements' errors in proportion.", "The states at the Fermi level are averaged over about 0.1 eV.", "A label such as Sr1 counts that element's sites, in the structure's order.", "The formation energy is relative to fcc Sr (ferromagnetic in r²SCAN, unlike the real metal; the moments lower that metal by about 8 meV per Sr atom), fcc Ag and fcc Au.", "Our list of phases has no other structure of this formula, so none was compared."], "values": {"formation_energy_eV_per_atom": -0.233, "energy_above_hull_meV_per_atom": 37, "cohesive_energy_eV_per_atom": 2.37, "band_gap_eV": 0.0, "states_at_fermi_level_per_eV_per_atom": 0.89, "unenhanced_sommerfeld_coefficient_mJ_per_K2_per_mol_of_atoms": 2.1, "density_g_per_cm3": 3.76, "volume_Å3_per_atom": 44.66, "magnetic_order": "none", "formation_energy_with_spin_orbit_eV_per_atom": -0.235, "band_gap_with_spin_orbit_eV": 0.0, "states_at_fermi_level_with_spin_orbit_per_eV_per_atom": 0.89, "dimensions_of_bonding": 3, "is_polar": false, "nearest_neighbours_Å": {"Sr–Au": 3.06, "Sr–Ag": 3.23}, "neighbours": {"Sr1": "1 Au at 3.06 Å and 1 Ag at 3.26 Å (Au–Sr–Ag 167°)", "Sr2": "2 Ag at 3.24 and 3.50 Å (106° apart) and 1 Sr at 4.08 Å", "Sr3": "1 Au at 3.08 Å and 2 Ag at 3.23 and 3.42 Å", "Ag": "7 Sr at 3.23 to 3.50 Å", "Au": "6 Sr (2 at 3.06 and 4 at 3.08 Å) [octahedron, angles 84 to 96°]"}, "lowest_mixture_of_other_formulas": [{"formula": "Sr5Ag2", "space_group": "C2/c", "share_of_atoms": 0.636, "formation_energy_eV_per_atom": -0.168, "structure_is_from": "Alexandria"}, {"formula": "Sr5Au2", "space_group": "C2/c", "share_of_atoms": 0.318, "formation_energy_eV_per_atom": -0.513, "structure_is_by_analogy": true}, {"formula": "Sr", "share_of_atoms": 0.045}], "energy_above_that_mixture_meV_per_atom": 37}, "structure": {"cell": {"a": 13.777, "b": 9.902, "c": 7.569, "beta": 107.9}, "sites": [["Sr", "4i", 0.1327, 0, 0.7417], ["Sr", "4i", 0.4205, 0, 0.2239], ["Sr", "8j", 0.1471, 0.2073, 0.2472], ["Ag", "4i", 0.3162, 0, 0.5538], ["Au", "2a", 0, 0, 0]], "relaxed_in": "r²SCAN", "before_relaxation": {"source": "a calculated one from the Alexandria database", "space_group": "C2/m", "cell": {"a": 13.836, "b": 9.969, "c": 7.5, "beta": 107.91}, "sites": [["Sr", "4i", 0.1319, 0, 0.737], ["Sr", "4i", 0.4199, 0, 0.2173], ["Sr", "8j", 0.1493, 0.2069, 0.2439], ["Ag", "4i", 0.3185, 0, 0.5554], ["Au", "2a", 0, 0, 0]]}}, "notes_on_the_results": {"notes": ["The relaxation ended with a net 0.18 μB in its cell of 11 atoms, which counts as only a trace, so the final run had no spin."]}, "run_times": {"relaxation_and_ground_state": ["The learned potential PET-MAD, first guess at the structure, which DFT may not use (11 atoms): 12 s on 4 vCPUs (AMD EPYC).", "r²SCAN single point, 2 runs (11 atoms): 15 s (75 k-points, light settings) and 49 s (24 k-points, spin-polarised) on 4 vCPUs (AMD EPYC).", "r²SCAN single point (11 atoms, 75 k-points, spin-polarised, light settings): 15 s on 16 vCPUs (AMD EPYC).", "r²SCAN relaxation, 2 runs (11 atoms): 21 s (175 k-points, 4 steps) and 80 s (80 k-points, spin-polarised, 5 steps) on 16 vCPUs (AMD EPYC).", "r²SCAN single point with band energies (11 atoms, 105 k-points, bands at 162 k-points): 25 s on 16 vCPUs (AMD EPYC).", "r²SCAN single point with density of states (11 atoms, 36 k-points, 288-point k-mesh for the density of states): 9 s on 16 vCPUs (AMD EPYC).", "r²SCAN+SOC single point with density of states (11 atoms, 36 k-points, 288-point k-mesh for the density of states): 51 s on 16 vCPUs (AMD EPYC).", "Together these used 59 vCPU-minutes."]}}